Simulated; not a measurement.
{"formula": "HgInPSe", "space_group": "R3m", "property": "effective masses", "method": {"name": "r²SCAN+rVV10 without spin–orbit coupling or phonons, as the bare bands' conductivity masses, averaged over each edge's carriers at 300 K", "program": "The DFT code and BoltzTraP2 26.3.1"}, "notes": ["A carrier's mass is the harmonic mean over directions.", "The distance to the next band is the least at one k-point, among the states within 0.1 eV of the edge.", "A density-of-states mass gives the effective density of states at 300 K, and can lie under the conductivity mass where a band isn't parabolic.", "Spin–orbit coupling on its heavy atoms can change the masses markedly.", "Spin–orbit coupling splits a degenerate valence top, and can make the holes' density-of-states mass lighter.", "The remaining notes are on the crystal's structure and ground state.", "The ground state's two gaps alone don't show whether spin–orbit coupling has inverted the bands."], "caution": "Some of these results are doubtful; see the notes after them.", "values": {"electron_mass_mₑ": 0.042, "electron_masses_by_direction_mₑ": {"in the ab plane": 0.039, "along c": 0.048}, "electron_density_of_states_mass_mₑ": 0.036, "effective_density_of_conduction_states_at_300_K_per_cm3": 1.7e+17, "conduction_bottom_at": "Γ", "distance_to_the_next_conduction_band_eV": 1.44, "hole_mass_mₑ": 0.47, "hole_masses_by_direction_mₑ": {"in the ab plane": 0.37, "along c": 1.1}, "hole_density_of_states_mass_mₑ": 1.1, "effective_density_of_valence_states_at_300_K_per_cm3": 3e+19, "valence_top_at": "Γ", "distance_to_the_next_valence_band_eV": 0.0}, "structure": {"cell": {"a": 4.214, "c": 21.061}, "sites": [["Hg", "3a", 0, 0, 0], ["In", "3a", 0, 0, 0.4867], ["P", "3a", 0, 0, 0.1171], ["Se", "3a", 0, 0, 0.6111]], "relaxed_in": "r²SCAN+rVV10", "starting_structure": "a calculated one, made by putting other elements into a structure from the Materials Project or the Crystallography Open Database and relaxing it with the learned potential PET-OMat"}, "ground_state": {"method": "r²SCAN+rVV10", "program": "dft", "energy_above_hull_meV_per_atom": 29, "magnetic_order": "none"}, "notes_on_the_results": {"notes": ["Two bands meet at the valence top.", "The gap of these bands, 0.24 eV, is well under HSE06's with spin–orbit coupling, 0.54, so a light band's mass is probably too light.", "The remaining notes are on the crystal's structure and ground state.", "In r²SCAN+rVV10, a gap as narrow as this crystal's is often half the real one, or less."], "on_the_method": {"known_error": "These bands' gap is far from HSE06's, which our tests don't cover, and a light band's mass can then be off by a factor of two or more."}}, "run_times": {"this_property": ["r²SCAN+rVV10 single point with band energies, 6 runs (4 atoms, 242 k-points): from 10 s (bands at 58 k-points) to 22 s (bands at 320 k-points) on 4 vCPUs (AMD EPYC), summing to 1.7 min.", "BoltzTraP2, band interpolation and Boltzmann transport (4 atoms, 4 bands, 654 irreducible k-points): 31 s on 4 vCPUs (AMD EPYC).", "Together these used 8.9 vCPU-minutes."]}}